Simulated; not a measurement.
{"property": "adsorption energy", "adsorbate": "XeF2", "adsorbate_name": "xenon difluoride", "adsorbate_formula": "F2Xe", "surface": "bare MgO(100)", "series": ["Adsorption of fluorinating gases on bare MgO(100), changing the gas", "Adsorption of XeF2 on bare oxides, changing the oxide"], "definition": "The energy of the slab with one adsorbate, less those of the relaxed clean slab and the free adsorbate, so that a negative one means binding. It has no zero-point, thermal or spin–orbit term.", "method": "Plane-wave PAW DFT, with a dipole correction and Gaussian smearing of 0.01 eV, extrapolated to none. r²SCAN+rVV10 relaxed the slabs at a cutoff of 570 eV with the Γ point. rev-vdW-DF2, RPBE-D3, HSE06-D3 and ωB97M-V are self-consistent single points on those structures, at 510 eV (570 for ωB97M-V). D3 is the dftd3 library's, with zero damping for RPBE and Becke–Johnson damping for HSE06. The free adsorbate is in a box, at Γ. The DFT code's cutoffs are the middle of a smooth edge, and its single points have its search for lower electronic states. The slab's runs have no spin, and that with the adsorbate was tested for a magnetic state.", "slab": "The slab was cut from the bulk crystal, with 3 planes, of which the lowest is held. Its back is bare and relaxed. Its cell has 48 Mg and 48 O, and one adsorbate on one side, which is 0.71 per nm².", "search": "The learned potential PET-MAD with D3 proposed poses from 80 starts and 24 further moves, and a second search proposed other sites for a product. DFT took a few steps in 7 trials, and went on to relax 3. The search was for the whole molecule, and didn't look for its reactions, whose products may lie much lower. Starts were put in contact, so a barrier may lie between the gas and a structure here.", "known_errors": "Against 25 measured energies of small molecules on bare MgO, TiO₂ and ZnO, r²SCAN+rVV10 passed our check. It missed them by 0.12 eV on average (20% of their mean), always binding too strongly, and changes between like cases by 0.08 eV (23%). The other methods' errors in the energies were 9% in rev-vdW-DF2, 17% in RPBE-D3, 24% in HSE06-D3 and 19% in ωB97M-V. None of those adsorbates had F or Xe, so this case counts as unchecked. In 76 adsorptions of molecules on silicon and, less often, its oxide and nitride, mostly weak ones, the mean differences from our values corrected to CCSD(T) were 8% (0.05 eV) for r²SCAN+rVV10, 10% for rev-vdW-DF2, 12% for ωB97M-V, 15% for RPBE-D3 and 17% for HSE06-D3. In 70 random cases, two searches that were at least as thorough as this one differed by over 0.05 eV in five (by up to 1.2 eV, or about 50%), and in a sixth only one of them found a minimum with the molecule whole. So a lower structure is missed in a few per cent or more. In 25 cases, 1.3 to 2 times the area moved the energy by 0.02 eV on average (1%), and 0.19 at most. In 27 cases on nine crystalline faces, a slab half as thick again moved it by 0.01 eV on average (1%) and 0.08 at most, but on rutile TiO₂(110) the thickness moved it by up to 0.3 eV (12%).", "adsorption_energy_eV": {"r²SCAN+rVV10": -0.57, "rev-vdW-DF2": -0.44, "RPBE-D3": -0.43, "HSE06-D3": -0.59, "ωB97M-V": -0.52}, "agreement": "The 5 functionals agree on the sign. They span 0.16 eV, or 28% of r²SCAN+rVV10's value.", "lower_product_from_another_start": {"about": "So in r²SCAN+rVV10 the whole adsorbate is at best metastable. The barrier to this wasn't calculated and may be high, and other products may lie lower.", "binding": "It is split into Xe (with no bond to the surface) and 2 × F (bonded to the surface's Mg). Within the adsorbate 2 Xe–F bonds opened. Within the slab 6 Mg–O bonds opened and 4 Mg–O and 1 O–O bonds formed.", "energy_from_the_same_zero_eV": {"r²SCAN+rVV10": -1.22, "rev-vdW-DF2": -0.9, "RPBE-D3": -0.98, "HSE06-D3": -1.27, "ωB97M-V": -1.45}}, "log10_of_the_desorption_rate_per_s": {"about": "Only an estimate, which takes the binding energy for the barrier. Its prefactor of 1e16 per second is assumed, and could be off by two or three powers of ten. Each 0.1 eV of error in the energy is about another, and r²SCAN+rVV10 mostly binds too strongly, so the true rate is probably higher, and may lie outside the range. A reaction may come first.", "150 °C": {"r²SCAN+rVV10": 9, "range_over_the_functionals": [9, 11]}, "300 °C": {"r²SCAN+rVV10": 11, "range_over_the_functionals": [11, 12]}}, "in_r²SCAN+rVV10": {"geometry": {"about": "A bond here is a distance within 0.4 Å of the sum of two covalent radii, or 0.3 Å with H.", "binding": "1 of its F is bonded to 1 Mg of the surface.", "bonds_to_the_surface": {"adsorbate F (which had bonds to 1 Xe) to surface Mg (which had bonds to 5 O)": {"ang": [2.13], "bond_index_ICOBI": [0.07]}}, "height_of_its_lowest_F_over_the_outermost_Mg_and_O_ang": 2.19, "its_most_changed_bonds_free_and_adsorbed_ang": {"Xe–F": [[1.993, 2.041], [1.993, 1.989]]}, "largest_move_in_the_slab_but_for_H_ang": {"Mg": 0.09}, "shortest_distance_to_its_periodic_images_ang": 8.57}, "parts_of_the_energy_eV": {"straining_the_slab": 0.05, "straining_the_adsorbate": 0.02, "joining_the_two_in_those_shapes": -0.64}, "rVV10's_term_within_the_whole_eV": -0.19, "bader_charges_e": {"net_on_the_adsorbate's_atoms": -0.09, "at_its_closest_bonds_before_and_after": {"adsorbate F (which had bonds to 1 Xe)": [-0.6, -0.67], "surface Mg (which had bonds to 5 O)": [1.74, 1.75]}}, "dipole_of_the_free_adsorbate_debye": 0.0, "shift_of_the_vacuum_level_on_adsorption_eV": -0.06, "vibrations": {"about": "Harmonic and unscaled. The slab is fixed but for atoms bonded to the adsorbate (unless 6.5 or more times as heavy as their partner), so some modes are partly the slab's. The zero-point change is with all of it fixed. The adsorbed list has only modes with over 12% of their kinetic energy on the adsorbate. Modes against the surface are rough, and those under 100 cm⁻¹ aren't listed.", "free_per_cm": [549, 508, 209, 208], "adsorbed_per_cm": [530, 449, 324, 242, 200, 115], "change_of_zero_point_energy_on_adsorption_eV": 0.01}, "structure": {"about": "In Å, from the slab's nearest atom, with z along the outward normal.", "cell_ang": [[11.866, 0.0, 0.0], [0.0, 11.866, 0.0], [0.0, 0.0, 25.0]], "adsorbate": ["Xe -1.85 -0.01 3.08", "F -3.56 0.00 4.08", "F -0.04 0.00 2.13"], "nearest_atoms_of_the_slab": ["Mg 0.00 0.00 0.00", "O -1.52 -1.49 -0.03", "O -1.52 1.49 -0.03", "O 1.48 -1.49 -0.06", "O 1.48 1.49 -0.06", "Mg -3.00 0.00 -0.13", "Mg -0.01 -2.97 -0.09", "Mg -0.01 2.97 -0.09", "Mg 2.95 0.00 -0.09", "O -0.02 0.00 -2.15"]}}, "orbital_levels_from_the_vacuum_eV": {"about": "A thin slab's edges differ from a thick crystal's, and may be those of either face. An empty level within 1.2 eV of the vacuum is left out.", "r²SCAN+rVV10": {"clean_slab_over_the_whole_zone": {"highest_filled": -5.45, "lowest_empty": -1.36}, "free_adsorbate": {"highest_filled": -8.55, "lowest_empty": -3.85}, "with_the_adsorbate_on_the_mesh": {"highest_filled": -5.39, "lowest_empty": -4.24, "shares_of_those_on_the_adsorbate": [0.0, 0.96]}}, "HSE06": {"clean_slab_over_the_whole_zone": {"highest_filled": -6.1, "lowest_empty": -1.22}, "free_adsorbate": {"highest_filled": -9.5, "lowest_empty": -3.48}, "with_the_adsorbate_on_the_mesh": {"highest_filled": -6.0, "lowest_empty": -3.87, "shares_of_those_on_the_adsorbate": [0.0, 0.96]}}}, "runs_below": "They are those on the slab with its adsorbate, and any that ran out of memory. The references' had like inputs, and are left out with their warnings. The first steps were stopped after six on purpose, which the DFT code can call a failure.", "run_times": ["search for poses with the learned potential PET-MAD-S 1.6.0 and D3 (99 atoms): 403 s on 16 vCPUs (Intel Xeon).", "r²SCAN+rVV10 first steps from several poses in the DFT code, 2 runs (99 atoms): 219 to 428 s each on 8 vCPUs (Intel Xeon).", "r²SCAN+rVV10 relaxation, 2 runs (99 atoms): 37 to 123 s each on 8 vCPUs (AMD EPYC, Intel Xeon).", "relaxations with a learned potential, and not DFT (99 atoms): 20 s on one shared H100.", "r²SCAN+rVV10 forces at displaced structures, for vibrations, in the DFT code (99 atoms): 1,183 s on 8 vCPUs (Intel Xeon).", "r²SCAN+rVV10 single point, 2 runs (99 atoms): 185 to 342 s each on 8 vCPUs (Intel Xeon).", "rev-vdW-DF2 and RPBE single points, 2 runs (99 atoms): 40 to 60 s each on 8 vCPUs (Intel Xeon).", "HSE06 single point, 2 runs (99 atoms): 384 to 392 s each on 8 vCPUs (Intel Xeon).", "ωB97M-V single point, 2 runs (99 atoms): 772 to 1,384 s each on 8 vCPUs (AMD EPYC, Intel Xeon)."]}